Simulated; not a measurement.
{"material": "Mo₃Ge on GaP(110)", "family": "metallic compounds on III–V and II–VI semiconductors", "design": {"semiconductor": "GaP", "face": "(110)", "contact": "Mo3Ge"}, "name": "Mo₃Ge on GaP(110)", "semiconductor": "GaP", "semiconductor_face": "(110)", "contact": "Mo3Ge", "contact_structure": "A15", "contact_space_group": "Pm-3n", "spin": "none, so any magnetic order is left out", "terminating_element": null, "segregated_element": null, "method": "Periodic cells of alternating semiconductor and contact, each with two interfaces and its own orientation of the contact, which takes the strain. The learned potential PET-MAD chose each cell's endings and arrangement. Our DFT code then relaxed all but the semiconductor's middle in r²SCAN (PAW, 480 eV). A barrier joins r²SCAN's Fermi level to the bulk's HSE06 band edges through the electrostatic potential in that middle, with spin–orbit coupling in the valence edge. It and the interface energy are means of the cell's two interfaces. The interface energy is against the bulk semiconductor and the strained contact, whose strain energy is the learned potential's, at the chemical potentials given, which are in the middle of any range that is left free, and against the pure element for any added atoms. That with no reservoir has each cell at the potentials that favour it least, of those that the two crystals allow. A relaxation has settled once its forces are under 0.12 eV/Å and the next step promises under 0.03 eV, or once they are under 0.35 eV/Å and two steps have gained under 0.03 eV.", "check_against_measurements": {"summary": "This method failed its comparison with measurements on such contacts. Against 47 published barriers of cleanly laid contacts on III–V crystals, nearly all pure metals and two on an antimony-covered face, it was 0.30 eV off (root mean square), and 0.19 eV too low on average. The difference between two contacts on one crystal was 0.22 eV off, which is worse than the 0.17 eV of predicting none, though the difference between two semiconductors under one metal did beat that. These compounds, the ordered alloys and interface energies are unchecked. So these values are this method's, and aren't known to be a real contact's.", "properties": {}}, "notes": ["with one cell, the barrier is that of the arrangement found, and another search could give a different one", "every interface is clean and at 0 K; the search lets the outer 3 to 4 Å of each crystal mix, which for a reactive metal can take up most or all of the contact, as that may be only 11 Å thick", "the search is short and can miss the lowest arrangement, and the barriers have no image lowering or band bending", "the k-mesh is shifted to leave out the zone's centre, so states at a band's very edge aren't sampled; a negative barrier means that the Fermi level lies in the band, and its size is rough", "VASP supplied the band edges' small steps from the k-mesh to the true extrema, and the spin–orbit shift"], "caution": "Some of these results are doubtful; see the notes after them.", "electron_barrier_eV": 1.15, "hole_barrier_eV": 1.08, "hse06_band_gap_eV": 2.23, "interface_energy_J_per_m2": 1.19, "interface_energy_with_no_reservoir_J_per_m2": 1.43, "values_are": "means over the cells", "cells_without_a_result": 0, "barrier_standard_error_eV": 0.17, "barrier_standard_error_is": "from the difference between a cell's two interfaces", "chemical_potentials_against_the_elements_eV": {"Ga": -0.53, "P": -0.53, "Mo": -0.11, "Ge": -0.32}, "cells": [{"contact_face": "(110)", "contact_strains_percent": [-4.3, -4.3], "area_angstrom2": 63.0, "formula": "Ga40Ge13Mo42P43", "electron_barrier_eV": 1.15, "hole_barrier_eV": 1.08, "interface_energy_J_per_m2": 1.19, "rough_electron_barriers_at_the_semiconductors_upper_and_lower_faces_from_the_field_in_its_middle_eV": [1.32, 0.98], "k_mesh": [4, 4, 1], "largest_force_eV_per_angstrom": 0.155, "relaxation_settled": true, "thickest_mixed_layer_angstrom": 0.0, "contact_atoms": 55, "contact_atoms_over_3.6_angstrom_from_the_semiconductors": 32, "structure_from_the_learned_potential": {"lattice_angstrom": [[3.854, 5.45, 0.0], [-7.707, 5.45, 0.0], [-1.617, -0.425, 39.074]], "species": ["Mo", "Mo", "Mo", "Mo", "Ge", "Ge", "Ge", "Ge", "Mo", "Mo", "Mo", "Mo", "Mo", "Mo", "Ge", "P", "Ga", "P", "P", "P", "Ga", "Ga", "P", "Ga", "Ga", "Ga", "P", "P", "P", "P", "P", "Ga", "Ga", "Ga", "Ga", "Ga", "Ga", "P", "P", "P", "Ga", "P", "Ga", "P", "Ga", "P", "Ga", "P", "Ga", "P", "Ga", "P", "Ga", "P", "Ga", "P", "Ga", "P", "Ga", "P", "Ga", "P", "Ga", "P", "Ga", "P", "Ga", "P", "Ga", "P", "Ga", "P", "Ga", "P", "Ga", "P", "Ga", "P", "Ga", "P", "Ga", "P", "P", "P", "P", "Ga", "Ga", "Ga", "Ga", "Ga", "Ga", "P", "P", "P", "Ga", "P", "P", "P", "Mo", "Mo", "Mo", "Mo", "Mo", "Mo", "Mo", "Mo", "Mo", "Mo", "Mo", "Mo", "Ge", "Ge", "Ge", "Ge", "Mo", "Mo", "Mo", "Mo", "Mo", "Mo", "Mo", "Mo", "Mo", "Mo", "Mo", "Mo", "Ge", "Ge", "Ge", "Ge", "Mo", "Mo", "Mo", "Mo", "Mo", "Mo", "Mo", "Mo"], "cartesian_positions_angstrom": [[-5.27, 6.701, -17.739], [-1.374, 3.998, -17.727], [-2.31, 6.78, -17.688], [1.496, 4.049, -17.669], [-3.842, 8.754, -16.993], [0.056, 1.893, -16.857], [-3.78, 4.736, -16.842], [0.112, 6.146, -16.785], [2.545, 5.387, -15.805], [-1.358, 8.257, -15.747], [-2.388, 2.711, -15.718], [-6.095, 5.393, -15.686], [-1.722, 5.24, -15.24], [-3.85, 6.865, -15.088], [0.541, 3.683, -15.066], [-3.694, 9.195, -14.668], [-3.933, 4.39, -14.051], [-5.984, 7.267, -13.86], [-1.834, 7.109, -13.624], [1.861, 6.908, -13.604], [0.022, 0.263, -13.247], [0.015, 5.526, -13.247], [-3.841, 4.082, -11.65], [-5.764, 8.218, -11.616], [-1.929, 2.737, -11.54], [-1.881, 8.186, -11.495], [-3.816, 9.576, -11.509], [-0.0, 4.088, -11.437], [-5.763, 6.825, -9.695], [1.936, 6.809, -9.626], [-1.928, 6.798, -9.618], [-3.85, 5.448, -9.695], [-3.842, 10.915, -9.571], [0.011, 5.459, -9.541], [-5.764, 8.174, -7.726], [-1.921, 8.175, -7.696], [-1.928, 2.733, -7.704], [-3.855, 4.092, -7.746], [-3.842, 9.537, -7.682], [0.008, 4.073, -7.665], [-3.852, 5.445, -5.791], [-1.923, 6.807, -5.781], [-7.707, 5.46, -5.764], [-5.775, 6.812, -5.796], [0.008, 5.454, -5.759], [-1.927, 1.369, -5.783], [-1.927, 8.175, -3.854], [-3.854, 4.088, -3.854], [-5.781, 8.175, -3.854], [-3.854, 9.538, -3.854], [-1.927, 2.725, -3.854], [0.0, 4.088, -3.854], [-3.854, 5.45, -1.927], [-1.927, 6.812, -1.927], [-7.708, 5.45, -1.927], [-5.781, 6.812, -1.927], [0.0, 5.45, -1.927], [-1.927, 1.362, -1.927], [-1.927, 8.175, 0.0], [-3.854, 4.088, 0.0], [-5.781, 8.175, 0.0], [-3.854, 9.538, 0.0], [-1.927, 2.725, 0.0], [0.0, 4.088, 0.0], [-3.854, 5.45, 1.927], [-1.927, 6.812, 1.927], [-7.708, 5.45, 1.927], [-5.781, 6.812, 1.927], [0.0, 5.45, 1.927], [-1.927, 1.362, 1.927], [-1.927, 8.175, 3.854], [-3.854, 4.088, 3.854], [-5.781, 8.175, 3.854], [-3.854, 9.538, 3.854], [-1.927, 2.725, 3.854], [0.0, 4.088, 3.854], [-3.896, 5.425, 5.791], [-1.956, 6.758, 5.748], [-7.691, 5.472, 5.758], [-5.779, 6.844, 5.8], [0.011, 5.458, 5.778], [-1.916, 1.379, 5.803], [-3.922, 3.983, 7.674], [-3.805, 9.538, 7.671], [-0.003, 4.14, 7.729], [-5.762, 8.265, 7.707], [-1.921, 2.762, 7.746], [-1.969, 8.076, 7.682], [-7.627, 5.675, 9.362], [-4.044, 5.234, 9.634], [0.073, 5.536, 9.642], [-2.079, 6.599, 9.562], [2.009, 6.929, 9.709], [-5.702, 6.991, 9.661], [-3.326, 7.256, 11.478], [0.352, 4.17, 11.665], [-7.352, 5.553, 11.782], [-3.476, 2.967, 11.845], [-5.84, 7.745, 12.098], [-4.957, 4.819, 12.207], [-1.254, 2.065, 12.14], [-1.905, 5.068, 12.299], [0.354, 6.298, 13.305], [2.273, 4.925, 13.277], [-3.47, 9.053, 13.35], [-1.527, 7.705, 13.397], [-3.981, 6.29, 14.025], [-0.133, 3.548, 14.084], [-6.827, 6.378, 14.098], [-2.943, 3.643, 14.135], [-1.541, 1.556, 15.038], [-5.415, 8.34, 15.038], [-1.565, 5.627, 15.076], [-5.385, 4.32, 15.074], [0.852, 4.946, 15.903], [-3.001, 7.68, 15.936], [-0.1, 7.677, 15.942], [-3.967, 10.411, 15.922], [-1.551, 3.592, 16.859], [-5.405, 6.324, 16.843], [0.367, 2.232, 16.841], [-3.478, 4.963, 16.859], [-1.06, 6.33, 17.772], [-4.924, 9.054, 17.752], [1.805, 6.303, 17.765], [-2.041, 9.031, 17.765], [0.366, 4.268, 18.661], [-3.482, 7.002, 18.658], [-3.478, 2.918, 18.656], [-7.332, 5.629, 18.632], [-1.072, 2.22, 19.544], [-4.906, 4.969, 19.574], [-2.035, 4.954, 19.557], [-5.916, 7.659, 19.522], [0.367, 6.323, 20.452], [-3.485, 9.043, 20.431], [2.292, 4.943, 20.426], [-1.553, 7.691, 20.471]]}, "structure_relaxed_in_r2scan": {"lattice_angstrom": [[3.854, 5.45, 0.0], [-7.707, 5.45, 0.0], [-1.609, -0.439, 39.165]], "species": ["Mo", "Mo", "Mo", "Mo", "Ge", "Ge", "Ge", "Ge", "Mo", "Mo", "Mo", "Mo", "Mo", "Mo", "Ge", "P", "Ga", "P", "P", "P", "Ga", "Ga", "P", "Ga", "Ga", "Ga", "P", "P", "P", "P", "P", "Ga", "Ga", "Ga", "Ga", "Ga", "Ga", "P", "P", "P", "Ga", "P", "Ga", "P", "Ga", "P", "Ga", "P", "Ga", "P", "Ga", "P", "Ga", "P", "Ga", "P", "Ga", "P", "Ga", "P", "Ga", "P", "Ga", "P", "Ga", "P", "Ga", "P", "Ga", "P", "Ga", "P", "Ga", "P", "Ga", "P", "Ga", "P", "Ga", "P", "Ga", "P", "P", "P", "P", "Ga", "Ga", "Ga", "Ga", "Ga", "Ga", "P", "P", "P", "Ga", "P", "P", "P", "Mo", "Mo", "Mo", "Mo", "Mo", "Mo", "Mo", "Mo", "Mo", "Mo", "Mo", "Mo", "Ge", "Ge", "Ge", "Ge", "Mo", "Mo", "Mo", "Mo", "Mo", "Mo", "Mo", "Mo", "Mo", "Mo", "Mo", "Mo", "Ge", "Ge", "Ge", "Ge", "Mo", "Mo", "Mo", "Mo", "Mo", "Mo", "Mo", "Mo"], "cartesian_positions_angstrom": [[-5.259, 6.703, -17.744], [-1.367, 3.999, -17.751], [-2.298, 6.756, -17.719], [1.509, 4.039, -17.697], [-3.809, 8.762, -17.01], [0.058, 1.924, -16.847], [-3.78, 4.711, -16.885], [0.108, 6.123, -16.798], [2.583, 5.42, -15.816], [-1.321, 8.237, -15.774], [-2.442, 2.709, -15.705], [-6.094, 5.412, -15.716], [-1.764, 5.199, -15.267], [-3.884, 6.853, -15.126], [0.648, 3.759, -15.102], [-3.714, 9.208, -14.66], [-3.971, 4.37, -14.025], [-5.964, 7.271, -13.822], [-1.878, 7.101, -13.677], [1.836, 6.931, -13.601], [0.012, 0.275, -13.28], [-0.014, 5.52, -13.287], [-3.862, 4.072, -11.636], [-5.765, 8.221, -11.608], [-1.939, 2.732, -11.544], [-1.892, 8.16, -11.529], [-3.816, 9.589, -11.522], [-0.009, 4.087, -11.455], [-5.766, 6.827, -9.685], [1.935, 6.805, -9.626], [-1.942, 6.793, -9.628], [-3.863, 5.439, -9.698], [-3.841, 10.911, -9.582], [0.002, 5.459, -9.563], [-5.768, 8.174, -7.726], [-1.926, 8.167, -7.706], [-1.931, 2.729, -7.708], [-3.859, 4.089, -7.745], [-3.842, 9.539, -7.683], [0.005, 4.079, -7.675], [-3.854, 5.439, -5.794], [-1.926, 6.808, -5.781], [-7.706, 5.456, -5.766], [-5.774, 6.814, -5.793], [0.003, 5.451, -5.764], [-1.928, 1.367, -5.782], [-1.927, 8.175, -3.854], [-3.854, 4.088, -3.854], [-5.781, 8.175, -3.854], [-3.854, 9.538, -3.854], [-1.927, 2.725, -3.854], [0.0, 4.088, -3.854], [-3.854, 5.45, -1.927], [-1.927, 6.812, -1.927], [-7.708, 5.45, -1.927], [-5.781, 6.812, -1.927], [0.0, 5.45, -1.927], [-1.927, 1.362, -1.927], [-1.927, 8.175, 0.0], [-3.854, 4.088, 0.0], [-5.781, 8.175, 0.0], [-3.854, 9.538, 0.0], [-1.927, 2.725, 0.0], [0.0, 4.088, 0.0], [-3.854, 5.45, 1.927], [-1.927, 6.812, 1.927], [-7.708, 5.45, 1.927], [-5.781, 6.812, 1.927], [0.0, 5.45, 1.927], [-1.927, 1.362, 1.927], [-1.927, 8.175, 3.854], [-3.854, 4.088, 3.854], [-5.781, 8.175, 3.854], [-3.854, 9.538, 3.854], [-1.927, 2.725, 3.854], [0.0, 4.088, 3.854], [-3.903, 5.419, 5.801], [-1.968, 6.765, 5.745], [-7.684, 5.488, 5.754], [-5.772, 6.862, 5.796], [-0.007, 5.477, 5.766], [-1.923, 1.383, 5.802], [-3.942, 3.992, 7.69], [-3.79, 9.559, 7.657], [-0.026, 4.147, 7.702], [-5.766, 8.314, 7.679], [-1.946, 2.767, 7.735], [-1.973, 8.067, 7.684], [-7.587, 5.739, 9.324], [-4.144, 5.246, 9.668], [0.024, 5.515, 9.631], [-2.107, 6.582, 9.56], [1.99, 6.884, 9.679], [-5.69, 7.071, 9.608], [-3.315, 7.233, 11.478], [0.387, 4.19, 11.691], [-7.298, 5.56, 11.779], [-3.437, 2.965, 11.843], [-5.805, 7.776, 12.086], [-4.932, 4.779, 12.22], [-1.281, 1.954, 12.113], [-1.888, 5.062, 12.288], [0.398, 6.3, 13.335], [2.306, 4.932, 13.301], [-3.455, 9.02, 13.353], [-1.516, 7.679, 13.41], [-3.954, 6.278, 14.003], [-0.093, 3.544, 14.039], [-6.809, 6.348, 14.071], [-2.92, 3.601, 14.135], [-1.498, 1.561, 15.087], [-5.412, 8.305, 15.072], [-1.546, 5.587, 15.093], [-5.357, 4.306, 15.089], [0.861, 4.908, 15.958], [-2.995, 7.638, 15.957], [-0.077, 7.663, 15.992], [-3.942, 10.397, 15.956], [-1.533, 3.573, 16.914], [-5.386, 6.292, 16.89], [0.392, 2.209, 16.899], [-3.458, 4.941, 16.903], [-1.054, 6.302, 17.79], [-4.908, 9.029, 17.759], [1.832, 6.29, 17.772], [-2.02, 9.013, 17.754], [0.387, 4.255, 18.705], [-3.463, 6.987, 18.711], [-3.464, 2.889, 18.704], [-7.318, 5.605, 18.679], [-1.062, 2.206, 19.611], [-4.9, 4.949, 19.609], [-2.012, 4.924, 19.618], [-5.89, 7.646, 19.562], [0.382, 6.295, 20.519], [-3.469, 9.035, 20.503], [2.316, 4.933, 20.47], [-1.543, 7.67, 20.508]]}}], "notes_on_the_results": {"notes": ["in cell 1 the two interfaces together are rich in the semiconductor's anions, as the search could choose among a face's endings and add atoms; a real contact with fewer to draw on could have another barrier", "the search could add or remove atoms at the chemical potentials given, as if from a reservoir, and the interface energy includes what that gained; had the two crystals been their only source, with pure elements left over, the same cells would give 1.43 J/m², or less if those elements reacted in turn"]}, "run_times": ["structure search with the learned potential PET-MAD (138 atoms): 505 s on 16 vCPUs (Intel Xeon).", "r²SCAN relaxation in our DFT code (138 atoms): 221 s on 16 vCPUs (AMD EPYC).", "r²SCAN single point in our DFT code (138 atoms): 811 s on 16 vCPUs (AMD EPYC)."]}